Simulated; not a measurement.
{"formula": "CuPtSnS4", "space_group": "Imma", "property": "plasma frequency and Fermi velocity", "method": {"name": "r²SCAN", "program": "The DFT code and BoltzTraP2 26.3.1", "known_error": "In our tests on 28 metals, its plasma frequencies missed the measured ones by 13% in the median and were mostly too high, most of all in the magnets Fe and FeSn, at 1.7 and 2.6 times the measured."}, "notes": ["BoltzTraP2 interpolated the bands from 125 irreducible k-points. The sums over the Fermi surface are at 300 K, without spin–orbit coupling. The plasma frequency is Drude's, unscreened. All electrons are taken to have one mean free path λ, which isn't calculated. Correlations that make electrons heavier are left out."], "structure": {"cell": {"a": 7.292, "b": 7.324, "c": 10.054}, "sites": [["Cu", "4e", 0, 0.25, 0.6174], ["Pt", "4a", 0, 0, 0], ["Sn", "4c", 0.25, 0.25, 0.25], ["S", "8h", 0, 0.0012, 0.2397], ["S", "8i", 0.2288, 0.25, 0.9983]], "relaxed_in": "r²SCAN", "starting_structure": "a calculated one from the Alexandria database"}, "values": {"plasma_frequency_eV": 2.89, "rms_fermi_velocity_1e5_m_per_s": 4.27, "resistivity_times_mean_free_path_1e-16_ohm_m2": 25.8, "lowest_plasma_frequency_eV": 2.54, "highest_plasma_frequency_eV": 3.23, "resistivity_times_mean_free_path_along_best_axis_1e-16_ohm_m2": 19.2, "resistivity_times_mean_free_path_along_worst_axis_1e-16_ohm_m2": 34.6}, "ground_state": {"method": "r²SCAN", "program": "dft", "energy_above_hull_meV_per_atom": 64, "magnetic_order": "none"}, "notes_on_the_results": {"notes": ["The plasma frequency is 3.23 eV along a, 2.85 along b and 2.54 along c, with a root mean square of 2.89. On their own k-mesh, these sums have 0.34 states per eV and atom at the Fermi level.", "The resistivity times λ is 19.2 × 10⁻¹⁶ Ω m² along a, 28.3 along b and 34.6 along c, with a harmonic mean of 25.8."]}, "run_times": {"this_property": ["r²SCAN single point with band energies, 3 runs (14 atoms, 192 k-points): from 8 s (bands at 58 k-points) to 19 s (bands at 320 k-points) on 16 vCPUs (AMD EPYC), summing to 42 s.", "BoltzTraP2, band interpolation and Boltzmann transport, 2 runs (14 atoms, 4 bands): 3 s (58 irreducible k-points) and 3 s (125 irreducible k-points) on 4 vCPUs (AMD EPYC).", "Together these used 12 vCPU-minutes."]}}